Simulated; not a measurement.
{"formula": "Nb4VMo", "space_group": "P-3m1", "property": "relaxed structure and formation energy", "method": {"name": "r²SCAN", "program": "dft", "known_error": "On magnetic metals in our tests, it missed measured formation enthalpies by 0.08 eV per atom and volumes by 2% on average. Its competing phases and elements may have used any of our builds. Put on one zero, their energies agreed within 0.13 meV per atom in nine of ten, but about one magnetic run in fifty ended in another state."}, "notes": ["A learned potential took the relaxation's first steps, and DFT finished it. No distortion of lower symmetry was looked for, except any that an order of spins or orbitals brings, so the crystal may be unstable against one.", "The hull is built from a list of measured and predicted phases of these elements, in the same method. Most of those were relaxed by a learned potential and then loosely by DFT, which in a few left the potential's cell as it was.", "In our tests the cohesive energies of 22 transition metals missed by 0.4 eV per atom on average, and a compound carries its elements' errors in proportion.", "The states at the Fermi level are averaged over about 0.1 eV.", "A label such as Nb1 counts that element's sites, in the structure's order.", "The formation energy is relative to bcc Nb, bcc V and bcc Mo.", "Our list of phases has no other structure of this formula, so none was compared.", "r²SCAN can give a metal moments that are too large, or that the real one lacks, and can choose the wrong order."], "caution": "Some of these results are doubtful; see the notes after them.", "values": {"formation_energy_eV_per_atom": -0.002, "energy_above_hull_meV_per_atom": 65, "cohesive_energy_eV_per_atom": 6.01, "band_gap_eV": 0.0, "states_at_fermi_level_per_eV_per_atom": 1.06, "unenhanced_sommerfeld_coefficient_mJ_per_K2_per_mol_of_atoms": 2.51, "density_g_per_cm3": 8.49, "volume_Å3_per_atom": 16.9, "magnetic_order": "ferromagnetic", "kind_of_order_is_decided_in_this_method": false, "net_moment_μB_per_formula_unit": 1.06, "dimensions_of_bonding": 3, "is_polar": false, "nearest_neighbours_Å": {"Nb–V": 2.77, "Nb–Mo": 2.78}, "neighbours": {"Nb1": "3 V at 2.77 Å, 8 Nb (4 at 2.81, 1 at 2.88 and 3 at 3.18 Å) and 3 Mo at 3.26 Å", "Nb2": "3 Mo at 2.78 Å, 8 Nb (4 at 2.81, 1 at 2.88 and 3 at 3.22 Å) and 3 V at 3.24 Å", "V": "12 Nb (6 at 2.77 and 6 at 3.24 Å) and 2 Mo at 2.85 Å", "Mo": "12 Nb (6 at 2.78 and 6 at 3.26 Å) and 2 V at 2.85 Å"}, "lowest_mixture_of_other_formulas": [{"formula": "Nb2Mo", "space_group": "I4/mmm", "share_of_atoms": 0.333, "formation_energy_eV_per_atom": -0.1, "structure_is_from": "Alexandria"}, {"formula": "Nb2V3Mo", "space_group": "R-3m", "share_of_atoms": 0.333, "formation_energy_eV_per_atom": -0.1, "structure_is_from": "Alexandria"}, {"formula": "Nb", "share_of_atoms": 0.333}], "energy_above_that_mixture_meV_per_atom": 65}, "structure": {"cell": {"a": 4.534, "c": 5.695}, "sites": [["Nb", "2d", "1/3", "2/3", 0.1583], ["Nb", "2d", "1/3", "2/3", 0.6646], ["V", "1a", 0, 0, 0], ["Mo", "1b", 0, 0, 0.5]], "relaxed_in": "r²SCAN", "before_relaxation": {"source": "a calculated one from the Alexandria database", "space_group": "P-3m1", "cell": {"a": 4.569, "c": 5.67}, "sites": [["Nb", "2d", "1/3", "2/3", 0.1598], ["Nb", "2d", "1/3", "2/3", 0.6657], ["V", "1a", 0, 0, 0], ["Mo", "1b", 0, 0, 0.5]]}}, "notes_on_the_results": {"notes": ["The magnetic order is undecided, since the lowest states are too close to rank with confidence."]}, "run_times": {"relaxation_and_ground_state": ["The learned potential PET-OMat, first guess at the structure, which DFT may not use (6 atoms): 9 s on 4 vCPUs (AMD EPYC).", "r²SCAN single point, 6 runs: from 8 s (6 atoms, 100 k-points, spin-polarised) to 28 s (6 atoms, 972 k-points, spin-polarised) on 4 vCPUs (AMD EPYC), summing to 1.7 min.", "r²SCAN single point, 5 runs (spin-polarised): from 18 s (12 atoms, 192 k-points, light settings) to 73 s (24 atoms, 288 k-points) on 16 vCPUs (AMD EPYC), summing to 2.8 min.", "r²SCAN relaxation, 4 runs (spin-polarised): from 14 s (6 atoms, 525 k-points, 6 steps) to 1.9 min (24 atoms, 288 k-points, 5 steps) on 16 vCPUs (AMD EPYC), summing to 3.2 min.", "r²SCAN single point with band energies (6 atoms, 1,152 k-points, bands at 231 k-points, spin-polarised): 13 s on 16 vCPUs (AMD EPYC).", "Together these used 1.8 vCPU-hours."]}}